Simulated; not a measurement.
{"formula": "RbSnI2Br", "space_group": "P2_1/m", "property": "relaxed structure and formation energy", "method": {"name": "r²SCAN+rVV10", "program": "our DFT code"}, "notes": ["The values with spin–orbit coupling rest on a further run, with no atom moved. All the others leave it out. In our tests on six compounds, our DFT code and VASP differed by 0.01 eV per atom on average in the coupling's effect on the formation energy.", "The hull is built from a list of measured and predicted phases of these elements, in the same method. Most of those were relaxed by a learned potential and then loosely by DFT, which in a few left the potential's cell as it was.", "The formation energy is relative to bcc Rb, grey Sn, solid I₂ and solid Br₂.", "Our list of phases has no other structure of this formula, so none was compared.", "The gap of a halide in r²SCAN+rVV10 is typically 25 to 35% too narrow, by our tests."], "caution": "Some of these results are doubtful; see the notes after them.", "structure": {"cell": {"a": 6.182, "b": 8.569, "c": 8.426, "beta": 107.37}, "sites": [["Rb", "2e", 0.1837, 0.25, 0.3251], ["Sn", "2e", 0.4669, 0.25, 0.9456], ["I", "4f", 0.3239, 0.5057, 0.6975], ["Br", "2e", 0.8816, 0.25, 0.9119]], "relaxed_in": "r²SCAN+rVV10", "before_relaxation": {"source": "a calculated one, made by putting other elements into a structure from the Materials Project or the Crystallography Open Database and relaxing it with the learned potential PET-OMat", "space_group": "P2_1/m", "cell": {"a": 6.248, "b": 9.032, "c": 8.862, "beta": 108.99}, "sites": [["Rb", "2e", 0.1823, 0.25, 0.3646], ["Sn", "2e", 0.5023, 0.25, 0.9681], ["I", "4f", 0.3591, 0.5104, 0.7212], ["Br", "2e", 0.9278, 0.25, 0.9571]]}}, "values": {"formation_energy_eV_per_atom": -1.083, "energy_above_hull_meV_per_atom": 47, "cohesive_energy_eV_per_atom": 2.82, "band_gap_eV": 2.72, "gap_is_direct": false, "least_direct_gap_eV": 2.79, "density_g_per_cm3": 4.19, "volume_Å3_per_atom": 42.6, "magnetic_order": "none", "formation_energy_with_spin_orbit_eV_per_atom": -1.07, "band_gap_with_spin_orbit_eV": 2.63, "least_direct_gap_with_spin_orbit_eV": 2.68, "dimensions_of_bonding": 3, "is_polar": false, "nearest_neighbours_Å": {"Sn–Br": 2.66, "Sn–I": 2.98, "Rb–Br": 3.42}, "neighbours": {"Rb": "1 Br at 3.42 Å and 6 I (2 at 3.71, 2 at 3.73 and 2 at 3.75 Å)", "Sn": "1 Br at 2.66 Å and 4 I (2 at 2.98 and 2 at 3.57 Å) [SnBrI₂ trigonal pyramid; 1 more Br at 3.54 Å]", "I": "2 Sn at 2.98 and 3.57 Å and 3 Rb (1 at 3.71, 1 at 3.73 and 1 at 3.75 Å)", "Br": "1 Sn at 2.66 Å and 1 Rb at 3.42 Å"}, "lowest_mixture_of_other_formulas": [{"formula": "RbSnI3", "space_group": "Pnma", "share_of_atoms": 0.667, "formation_energy_eV_per_atom": -1.028, "structure_is_from": "the Materials Project"}, {"formula": "Rb3Sn2Br7", "space_group": "P2_1/c", "share_of_atoms": 0.2, "formation_energy_eV_per_atom": -1.453, "structure_is_by_analogy": true}, {"formula": "RbSn2Br5", "space_group": "I4/mcm", "share_of_atoms": 0.133, "formation_energy_eV_per_atom": -1.161, "structure_is_from": "the Materials Project"}], "energy_above_that_mixture_meV_per_atom": 47}, "notes_on_the_results": {"notes": ["DFT reaches this structure both by itself and after a learned potential has taken the relaxation's first steps. No distortion of lower symmetry was looked for, except any that an order of spins or orbitals brings, so the crystal may be unstable against one.", "The crystal's relaxation moved far from the starting structure.", "Through its 4 I and 1 Br, Sn shares edges with 2 Sn. That count leaves out Rb.", "No moments survive from a start with parallel spins.", "The band gap is indirect, from a point near k = (0.5, 0.25, 0) to the zone-boundary point k = (0.5, 0, 0). At their nearest, the two edges' k-points lie 0.18 Å⁻¹ apart. The least direct gap lies at a point near k = (0.5, 0.12, 0). Here k is in the reciprocal axes of the conventional cell."], "on_the_method": {"known_error": "On compounds with a large volume per atom in our tests, it missed measured formation enthalpies by 0.06 eV per atom and volumes by 1.7% on average. Its competing phases and elements may have used any of our builds. Put on one zero, their energies agreed within 0.13 meV per atom in nine of ten, but about one magnetic run in fifty ended in another state."}}, "run_times": {"relaxation_and_ground_state": ["The learned potential PET-MAD, first guess at the structure, which DFT may not use (10 atoms): 14 s on 4 vCPUs (AMD EPYC).", "Our DFT code, r²SCAN+rVV10 single point, 3 runs (10 atoms): from 6 s (20 k-points) to 11 s (24 k-points, spin-polarised) on 4 vCPUs (AMD EPYC), summing to 28 s.", "Our DFT code, r²SCAN+rVV10 relaxation, 3 runs (10 atoms): from 11 s (24 k-points, 11 steps) to 14 s (108 k-points, 2 steps) on 16 vCPUs, summing to 36 s.", "Our DFT code, r²SCAN+rVV10 single point with band energies, 2 runs (10 atoms, 24 k-points): 11 s (bands at 52 k-points) and 14 s (bands at 71 k-points) on 16 vCPUs (Intel Xeon).", "Our DFT code, r²SCAN+rVV10 single point with band energies (10 atoms, 24 k-points, bands at 10 k-points): 12 s on 4 vCPUs (Intel Xeon).", "Our DFT code, r²SCAN+rVV10+SOC single point with band energies (10 atoms, 20 k-points, bands at 14 k-points): 12 s on 16 vCPUs (Intel Xeon).", "Together these used 23 vCPU-minutes."]}}